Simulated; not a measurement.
{"formula": "Cd3(AsO4)2", "space_group": "P2_1/c", "property": "point defect", "of": {"defect": "C on O's site", "site": ["O", "4e", 0.1204, 0.5624, 0.1089]}, "method": {"name": "HSE06 supercell at one k-point, with the atoms held where r²SCAN left them after a search in PBEsol, and corrected for its size", "program": "VASP 6.6.1, with our DFT code for the band gap and the permittivities, and pydefect 0.10.1 for the correction"}, "notes": ["The remaining notes are on the crystal's structure and ground state.", "The gap of an oxide of Zn, Cd, In or tetravalent Sn in r²SCAN is often half the real one."], "caution": "Some of these results are doubtful; see the notes after them.", "structure": {"cell": {"a": 9.283, "b": 12.048, "c": 6.634, "beta": 98.36}, "sites": [["Cd", "4e", 0.0513, 0.1165, 0.1557], ["Cd", "4e", 0.2817, 0.0809, 0.666], ["Cd", "4e", 0.356, 0.692, 0.6305], ["As", "4e", 0.082, 0.6366, 0.8922], ["As", "4e", 0.3931, 0.0877, 0.187], ["O", "4e", 0.0764, 0.2043, 0.5972], ["O", "4e", 0.0787, 0.5669, 0.6697], ["O", "4e", 0.1204, 0.5624, 0.1089], ["O", "4e", 0.2115, 0.7345, 0.8759], ["O", "4e", 0.2644, 0.0761, 0.9812], ["O", "4e", 0.2921, 0.1341, 0.3617], ["O", "4e", 0.47, 0.5383, 0.7518], ["O", "4e", 0.477, 0.6813, 0.3457]], "relaxed_in": "r²SCAN", "starting_structure": "a measured one from the Crystallography Open Database"}, "values": {"host_band_gap_eV": 3.5, "stable_charges": [4, 2, 1, 0], "further_charges_may_be_stable": true, "transition_levels": [{"charges": "+4/+2", "above_valence_band_eV": 1.93, "below_conduction_band_eV": 1.58}, {"charges": "+2/+1", "above_valence_band_eV": 2.9, "below_conduction_band_eV": 0.6}, {"charges": "+1/0", "above_valence_band_eV": 3.06, "below_conduction_band_eV": 0.45}]}, "ground_state": {"method": "r²SCAN", "program": "our DFT code", "energy_above_hull_meV_per_atom": 0, "magnetic_order": "none"}, "notes_on_the_results": {"notes": ["Charges from +4 to −2 were calculated, in a supercell of 104 atoms whose images lie 10.6 Å apart. There, at one mean-value k-point, away from Γ, VASP relaxed 26 defect structures with PBEsol, and then, with r²SCAN, the best at each charge that the defect held. A relaxation stops, often at its first step in the second functional, once it is predicted to gain under 4 meV more in the first or 8 meV in the second, and that gain is counted. One that runs out of steps may have up to 50 meV left. The size correction (after Kumagai and Oba) uses a static permittivity of 10.3 to 11.6 by axis. Of three sites it is on the one that is lowest at a charge of −2, by 0.09 and 0.23 eV in PBEsol. Its other charges were started only there, and on another site its levels may differ. Of the eight sites that O has, only three were calculated.", "VASP then ran HSE06 on seven of the defect's structures and on the perfect cell, with the atoms held. Those are the states that were stable in r²SCAN or might become so, and the hybrid hasn't tested any other charge. The valence-band top is the perfect cell's highest level, moved by r²SCAN's step from its k-point to the true top, and the gap of 3.5 eV is HSE06's by our DFT code.", "As the Fermi level rises through the gap, the defect's charge goes from +4 to +2, then +1, then 0. (+4/+2) lies 1.93 eV above the valence-band top and 1.58 eV below the conduction-band bottom. It takes more than one electron at once (negative U), and there the charge +3 lies 0.25 eV higher. (+2/+1) lies 2.90 eV above the valence-band top and 0.60 eV below the conduction-band bottom. (+1/0) lies 3.06 eV above the valence-band top and 0.45 eV below the conduction-band bottom. No negative state was found to be stable in the gap (though the crossing (0/−2) lies only 0.14 eV inside the conduction band).", "Counting from the valence-band top, the study from r²SCAN's energies, in the same gap, has (+4/+2) at 1.86 eV; (+2/+1) at 2.58 eV; (+1/0) at 2.98 eV.", "At a charge of 0, it has 1 O at 1.21 Å, where O had 1 As at 1.69 Å and 1 Cd at 2.28 Å (of which 1 Cd is now 4.93 Å away and 1 As is now 2.08 Å away), and lies 1.8 Å off the site, and one Cd atom has moved 0.9 Å away from the defect's site. At a charge of +1, with one unpaired electron and 67% of the atoms' spin on one As, one O and one C, it has 1 O at 1.17 Å, where O had 1 As at 1.69 Å and 1 Cd at 2.28 Å (of which 1 Cd is now 5.07 Å away and 1 As is now 2.20 Å away), and lies 1.9 Å off the site, and one Cd atom has moved 1.0 Å away from the defect's site. At a charge of +2, it has 3 O at 1.38 to 1.48 Å, where O had 1 As at 1.69 Å and 1 Cd at 2.28 Å (of which 1 Cd is now 5.09 Å away and 1 As is now 2.68 Å away), and lies 2.4 Å off the site, and 2 Cd atoms have moved 0.9 to 1.2 Å away from the defect's site. At a charge of +4, it has 3 O at 1.25 to 1.33 Å, where O had 1 As at 1.69 Å and 1 Cd at 2.28 Å (of which 1 Cd is now 5.34 Å away and 1 As is now 2.96 Å away), and lies 2.7 Å off the site, and one Cd atom has moved 1.6 Å away from the defect's site.", "At a charge of +4, HSE06 leaves a force of 1.1 eV/Å, net of any in the perfect cell, on an atom, so that state might gain up to some tenths of an eV by relaxing.", "At a charge of +4 and +2 at least one starting structure didn't settle, or rearranged the whole cell, and is left out.", "No charge more positive than +4 was calculated, though it may reach one, so a level may be missing. At a charge of +2 and +4 it has moved so far that it is really an interstitial beside a vacancy. Only the nearest neighbours are listed, so longer bonds may be left out.", "The charge +1 is stable by only 0.08 eV, which is within this method's error, so it may not be stable at all. HSE06 often makes so wide a gap too narrow, by a few tenths of an eV or, in the widest, by over 2 eV, so levels may lie further from one edge or both than is given, and one just inside the true gap may be missed."], "on_the_method": {"known_error": "Only two deep acceptors' levels were checked, which were 0.06 and 0.13 eV deeper than measured."}}, "run_times": {"this_property": ["Our DFT code, r²SCAN single point (52 atoms, 12 k-points): 28 s on 4 vCPUs (AMD EPYC).", "Our DFT code, HSE06 single point with band energies (52 atoms, 12 k-points, bands at 1 k-point): 5.1 min on 32 vCPUs (AMD EPYC).", "Our DFT code, r²SCAN single point with band energies (52 atoms, 45 k-points, bands at 4 k-points): 31 s on 16 vCPUs (AMD EPYC).", "Our DFT code, r²SCAN DFPT Γ-point phonons, permittivity and Born charges with their ground state (52 atoms, 24 k-points, further k-points of its own for the field's response): 10 min on 16 vCPUs (AMD EPYC).", "pydefect, finite-size charge corrections, 34 runs: 2 to 3 s each on 4 vCPUs (AMD EPYC), summing to 87 s.", "Its runs, timed or not, include those on the perfect crystal, and the semilocal search for the defect's structures."]}}